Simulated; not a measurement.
{"subject": "A step of wet etching: the Si–N bond of SiH₂(NH₂)–NHSiH₃, attacked in water by HF₂⁻, with 3 further water molecules", "context": "The cluster is a free molecule that stands for one site of hydrogen-rich nitride or polysilazane, with no lattice to hold it. The etchant is met in buffered and dilute HF. Clusters and etchants are crossed systematically, so this needn't be a workable etch, and one step's rate isn't a film's etch rate.", "cluster_smiles": "N[SiH2:1][NH:2][SiH3]", "etchant_smiles": "[F-:3].F", "numbered_atoms": "1 is the centre, 2 leaves it, and 3 or an atom like it attacks. Protons on N, O, S and halogens are free to move, so the names are of the starting forms.", "total_charge": -1, "method": {"search": "A learned potential (OrbMol-v2), with a correction for the solvent that we fitted to DFT, searched at random for the complexes, intermediates and saddles, with protons passing directly or by way of the other molecules. It kept only paths on which the named etchant breaks the named bond, though a water may bind the centre too, and which leave the cluster's other bonds whole. So an attack by another of the molecules, on another bond or on a capping group may be faster. Most of that search ran on a quicker network that we taught to copy the potential, which then refined the lowest. All structures are closed shells, so no path by way of radicals, or of the solid's own electrons and holes, was searched.", "structures_and_vibrations": "B3LYP-D4 in PySCF, in a C-PCM continuum of water with SMD's radii (but at least 2 Å for metals), then converged the lowest candidates, followed each saddle downhill to both its ends by relaxations in short steps, and gave the vibrations, by differences of its forces. Its basis is def2-SVP on H to F, and def2-TZVP on heavier atoms without the main groups' f functions, with diffuse functions on N, chalcogens and halogens. Every structure, vibration and energy here is from DFT or beyond. ", "energies": "Final energies are single points by PySCF, in the def2-TZVPD basis with density fitting, in SMD's continuum of water at 25 °C, with SMD18's radii for Br and I and at least 2 Å for each metal. Elements past Kr have def2's scalar-relativistic core potentials, and there is no other relativity, no spin–orbit coupling and no counterpoise correction. The second continuum is C-PCM, with 1.2 times the van der Waals radii (1.32 Å for H, and at least 2.4 Å for metals) and no surface tensions. The values in a vacuum are on the same structures. There most ions with two or more negative charges don't bind their last electrons, which only the basis holds in. CCSD(T) is a composite estimate of its basis limit in a vacuum, with ωB97M-V's solvation energy added: Hartree–Fock in quadruple zeta, MP2's correlation extrapolated from triple and quadruple zeta (both by PySCF), and Psi4's DLPNO-CCSD(T) less its local MP2 in triple zeta, with its normal cut-offs, but for a tight one on pairs and looser ones on triples. The bases are jun-cc-pV(n+d)Z for H, B to F and Al to Cl, cc-pwCVnZ for the d block, and aug-cc-pwCVnZ less its highest diffuse shell for the heavier p block, with core potentials from Cu on. The d block's outer cores and the heavier p block's d shells are correlated, and other cores are frozen. On 14 small reactions of ours, the local approximation was 0.014 eV (0.6% of their mean size) from canonical CCSD(T) on average, and at most 0.04 eV (3%), and bound every complex a little too weakly.", "charges_and_bond_orders": "Charges, Wiberg's bond orders (both in intrinsic atomic orbitals) and frontier levels are ωB97M-V's in SMD. Atoms are numbered by their lines in that point's own structure, and angles are in degrees.", "free_energies": "A free energy adds to each method's energy the zero-point and thermal terms of a rigid rotor and harmonic oscillator, with Grimme's free-rotor entropy for soft modes, at 1 mol/L. Each state is the lowest arrangement that was found for it, with no symmetry number or entropy of conformers, so values are for one bond. Changes of conformer and of hydrogen bonds, the moves of protons away from an intermediate's centre or within the reactants' and products' complexes, and a metal's uptake of water are all taken to be fast.", "barriers_and_rates": "The barrier is the largest rise in free energy along the path, from the separate reactants, their complex, or any intermediate that is reached before that rise's top. B3LYP-D4, with estimated thermal terms, judges which minima off the path are so reached. But where such a minimum seemed deep enough to raise the barrier, and its way in lay within about 30 kJ/mol of that top, ωB97M-V at 25 °C settles it for all methods. Every method's barrier is along the path that is lowest by ωB97M-V, which needn't be its own lowest. Rates are Eyring's, with no tunnelling or recrossing. The continuum is that of pure water at 25 °C at every temperature, which is a rough stand-in for a hot or concentrated bath, and its own entropy is counted in the energy. Bringing molecules together costs a gas's entropy here, so a barrier from the separate reactants probably grows too fast with temperature, by roughly 15 kJ/mol in 100 K, and these rates give no reliable activation energy."}, "known_errors": "These calculations missed their check against measurements, in every method. On 31 measured rates of molecules in water, ωB97M-V's barriers are 13 kJ/mol (17%) off on average, which is over a hundredfold in rate. It orders 49 of 53 clearly different pairs of molecules' rates rightly, but its differences are about as far off as the measured ones are large. Against 19 etch rates of Si, Ge and their compounds, each taken as one site's barrier, it's 27 kJ/mol (30%) off, and orders only 16 of 21 clear pairs rightly, so it doesn't predict selectivities. Its 22 activation energies are 30 kJ/mol (51%) too low on average. No molecule tested an oxidation, fluoride's attack on Si, or any bond of Si or Ge but Si–O, and nothing tested HfO₂, ZrO₂, a low-k film or any III–V compound but AlN. For Si–N bonds, ωB97M-V's barriers are 38 kJ/mol (40%) too low on average against six etch rates of silicon nitride, and they wrongly make it faster than silica in dilute HF. In our own tests, three new searches in place of the one, with an earlier and less thorough way of following them up, moved 102 barriers by 4 kJ/mol (6%) on average, 13 of them by over 10, and by at most 26. Converging and vibrating the structures again in a triple-zeta basis on every atom moved 21 smaller cases' barriers by 1.2 kJ/mol (1.4%) on average, and by at most 4. The forces leave out the grid's response. Adding it, on a finer grid, moved 34 structures' free energies by 0.3 kJ/mol on average (0.4% of a typical barrier), and by at most 3.", "separate_reactants": {"about": "The zero of every level is the cluster alone at 1 mol/L, and the etchant together with its waters at 1 mol/L, each in the continuum. The etchant's waters are arranged as in a further search, for forms with fewer hydrogen bonds, whose softer vibrations lower the free energy. ", "cluster": {"centre": "Si2", "centre's_charge": 1.26, "centre's_neighbours": [{"atoms": "Si2–N3", "group": "NH(Si), which leaves", "length_ang": 1.726, "bond_order": 0.8, "charge": -1.2, "hydrogen_bonds_accepted": 0}, {"atoms": "Si2–N1", "group": "NH₂", "length_ang": 1.717, "bond_order": 0.84, "charge": -1.05, "hydrogen_bonds_accepted": 0, "angle_from_the_leaving_atom": 109}, {"atoms": "Si2–H7", "group": "H", "length_ang": 1.489, "bond_order": 0.87, "charge": -0.21, "angle_from_the_leaving_atom": 105}, {"atoms": "Si2–H8", "group": "H", "length_ang": 1.487, "bond_order": 0.88, "charge": -0.21, "angle_from_the_leaving_atom": 114}], "highest_filled_eV": -9.531, "lowest_empty_eV": 1.018}, "etchant_with_its_waters": {"molecules": "HF₂⁻ + 3 H₂O", "highest_filled_eV": -11.33, "imaginary_modes_counted_as_real_per_cm": ["52i"]}}, "mechanism": "associative: the centre takes a new group, and the bond breaks afterwards", "lowest_path_found": [{"point": "the reactants' complex", "molecules": "Si₂H₉N₂⁺ + 2 F⁻ + 3 H₂O", "free_energy_at_25_C_kJ_per_mol": {"ωB97M-V": 34.9, "PBE0-D3(BJ)": 27.5, "r²SCAN-D4": 24.4, "LC-ωPBE-D3(BJ)": 31.7, "CCSD(T)": 41.8, "ωB97M-V in C-PCM": 43.9}, "energy_without_thermal_terms_by_ωB97M-V_kJ_per_mol": -41.7, "centre": "Si2", "centre's_charge": 1.25, "centre's_neighbours": [{"atoms": "Si2–N3", "group": "NH(Si), which leaves", "length_ang": 1.699, "bond_order": 0.89, "charge": -1.19, "hydrogen_bonds_accepted": 0}, {"atoms": "Si2–N1", "group": "NH₃", "length_ang": 1.817, "bond_order": 0.62, "charge": -0.84, "hydrogen_bonds_accepted": 0, "angle_from_the_leaving_atom": 109}, {"atoms": "Si2–H12", "group": "H", "length_ang": 1.474, "bond_order": 0.93, "charge": -0.15, "angle_from_the_leaving_atom": 111}, {"atoms": "Si2–H13", "group": "H", "length_ang": 1.476, "bond_order": 0.91, "charge": -0.16, "angle_from_the_leaving_atom": 113}], "imaginary_modes_counted_as_real_per_cm": ["10i"]}, {"point": "saddle 1", "what": "Between the two ends of its descents, Si2–F5 forms.", "unstable_mode_per_cm": "96i", "that_mode_mostly_changes": ["Si2–F5"], "free_energy_at_25_C_kJ_per_mol": {"ωB97M-V": 46.0, "PBE0-D3(BJ)": 45.2, "r²SCAN-D4": 37.0, "LC-ωPBE-D3(BJ)": 46.9, "CCSD(T)": 55.5, "ωB97M-V in C-PCM": 55.4}, "energy_without_thermal_terms_by_ωB97M-V_kJ_per_mol": -36.5, "centre": "Si2", "centre's_charge": 1.25, "centre's_neighbours": [{"atoms": "Si2–N3", "group": "NH(Si), which leaves", "length_ang": 1.706, "bond_order": 0.88, "charge": -1.17, "hydrogen_bonds_accepted": 0}, {"atoms": "Si2–N1", "group": "NH₃", "length_ang": 1.839, "bond_order": 0.6, "charge": -0.8, "hydrogen_bonds_accepted": 0, "angle_from_the_leaving_atom": 116}, {"atoms": "Si2–F5", "group": "F", "length_ang": 2.47, "bond_order": 0.11, "charge": -0.71, "hydrogen_bonds_accepted": 2, "angle_from_the_leaving_atom": 77}, {"atoms": "Si2–H12", "group": "H", "length_ang": 1.487, "bond_order": 0.88, "charge": -0.2, "angle_from_the_leaving_atom": 104}, {"atoms": "Si2–H13", "group": "H", "length_ang": 1.47, "bond_order": 0.9, "charge": -0.17, "angle_from_the_leaving_atom": 120}]}, {"point": "intermediate 1", "what": "an adduct", "molecules": "Si₂H₉N₂F + F⁻ + 3 H₂O", "free_energy_at_25_C_kJ_per_mol": {"ωB97M-V": -26.9, "PBE0-D3(BJ)": -24.5, "r²SCAN-D4": -33.4, "LC-ωPBE-D3(BJ)": -24.0, "CCSD(T)": -23.0, "ωB97M-V in C-PCM": -21.5}, "energy_without_thermal_terms_by_ωB97M-V_kJ_per_mol": -109.1, "centre": "Si2", "centre's_charge": 1.31, "centre's_neighbours": [{"atoms": "Si2–N3", "group": "NH(Si), which leaves", "length_ang": 1.745, "bond_order": 0.76, "charge": -1.18, "hydrogen_bonds_accepted": 1}, {"atoms": "Si2–N1", "group": "NH₃", "length_ang": 2.027, "bond_order": 0.42, "charge": -0.78, "hydrogen_bonds_accepted": 0, "angle_from_the_leaving_atom": 90}, {"atoms": "Si2–F6", "group": "F", "length_ang": 1.738, "bond_order": 0.45, "charge": -0.66, "hydrogen_bonds_accepted": 0, "angle_from_the_leaving_atom": 92}, {"atoms": "Si2–H12", "group": "H", "length_ang": 1.487, "bond_order": 0.86, "charge": -0.23, "angle_from_the_leaving_atom": 121}, {"atoms": "Si2–H13", "group": "H", "length_ang": 1.485, "bond_order": 0.86, "charge": -0.23, "angle_from_the_leaving_atom": 120}], "imaginary_modes_counted_as_real_per_cm": ["16i"]}, {"point": "saddle 2", "what": "Between the two ends of its descents, Si2–F5 forms.", "unstable_mode_per_cm": "93i", "that_mode_mostly_changes": ["Si2–F5"], "free_energy_at_25_C_kJ_per_mol": {"ωB97M-V": 14.8, "PBE0-D3(BJ)": 22.9, "r²SCAN-D4": 10.1, "LC-ωPBE-D3(BJ)": 22.3, "CCSD(T)": 23.8, "ωB97M-V in C-PCM": 18.7}, "energy_without_thermal_terms_by_ωB97M-V_kJ_per_mol": -67.6, "centre": "Si2", "centre's_charge": 1.29, "centre's_neighbours": [{"atoms": "Si2–N3", "group": "NH(Si), which leaves", "length_ang": 1.763, "bond_order": 0.73, "charge": -1.2, "hydrogen_bonds_accepted": 0}, {"atoms": "Si2–N1", "group": "NH₃", "length_ang": 2.027, "bond_order": 0.4, "charge": -0.76, "hydrogen_bonds_accepted": 0, "angle_from_the_leaving_atom": 96}, {"atoms": "Si2–F5", "group": "F", "length_ang": 2.437, "bond_order": 0.14, "charge": -0.69, "hydrogen_bonds_accepted": 2, "angle_from_the_leaving_atom": 172}, {"atoms": "Si2–F6", "group": "F", "length_ang": 1.765, "bond_order": 0.44, "charge": -0.63, "hydrogen_bonds_accepted": 1, "angle_from_the_leaving_atom": 101}, {"atoms": "Si2–H12", "group": "H", "length_ang": 1.486, "bond_order": 0.82, "charge": -0.24, "angle_from_the_leaving_atom": 102}, {"atoms": "Si2–H13", "group": "H", "length_ang": 1.483, "bond_order": 0.84, "charge": -0.23, "angle_from_the_leaving_atom": 104}], "other_imaginary_modes_counted_as_real_per_cm": ["34i"]}, {"point": "intermediate 2", "what": "an adduct", "molecules": "Si₂H₉N₂F₂⁻ + 3 H₂O", "free_energy_at_25_C_kJ_per_mol": {"ωB97M-V": -5.2, "PBE0-D3(BJ)": 1.2, "r²SCAN-D4": -12.0, "LC-ωPBE-D3(BJ)": 3.5, "CCSD(T)": 1.8, "ωB97M-V in C-PCM": -3.6}, "energy_without_thermal_terms_by_ωB97M-V_kJ_per_mol": -91.0, "centre": "Si2", "centre's_charge": 1.35, "centre's_neighbours": [{"atoms": "Si2–N3", "group": "NH(Si), which leaves", "length_ang": 1.848, "bond_order": 0.6, "charge": -1.15, "hydrogen_bonds_accepted": 1}, {"atoms": "Si2–N1", "group": "NH₃", "length_ang": 2.082, "bond_order": 0.36, "charge": -0.76, "hydrogen_bonds_accepted": 0, "angle_from_the_leaving_atom": 179}, {"atoms": "Si2–F5", "group": "F", "length_ang": 1.804, "bond_order": 0.4, "charge": -0.65, "hydrogen_bonds_accepted": 1, "angle_from_the_leaving_atom": 94}, {"atoms": "Si2–F6", "group": "F", "length_ang": 1.755, "bond_order": 0.44, "charge": -0.69, "hydrogen_bonds_accepted": 0, "angle_from_the_leaving_atom": 96}, {"atoms": "Si2–H12", "group": "H", "length_ang": 1.511, "bond_order": 0.77, "charge": -0.29, "angle_from_the_leaving_atom": 94}, {"atoms": "Si2–H13", "group": "H", "length_ang": 1.518, "bond_order": 0.73, "charge": -0.3, "angle_from_the_leaving_atom": 94}]}, {"point": "saddle 3", "what": "Between the two ends of its descents, H23 moves from O9 to N3.", "unstable_mode_per_cm": "1057i", "that_mode_mostly_changes": ["O9–H23", "N3–H23"], "free_energy_at_25_C_kJ_per_mol": {"ωB97M-V": 11.3, "PBE0-D3(BJ)": 9.5, "r²SCAN-D4": -6.3, "LC-ωPBE-D3(BJ)": 13.1, "CCSD(T)": 18.4, "ωB97M-V in C-PCM": 16.0}, "energy_without_thermal_terms_by_ωB97M-V_kJ_per_mol": -73.4, "centre": "Si2", "centre's_charge": 1.35, "centre's_neighbours": [{"atoms": "Si2–N3", "group": "NH₂(Si), which leaves", "length_ang": 1.934, "bond_order": 0.51, "charge": -1.06, "hydrogen_bonds_accepted": 0}, {"atoms": "Si2–N1", "group": "NH₃", "length_ang": 2.016, "bond_order": 0.4, "charge": -0.75, "hydrogen_bonds_accepted": 0, "angle_from_the_leaving_atom": 90}, {"atoms": "Si2–F5", "group": "F", "length_ang": 1.755, "bond_order": 0.43, "charge": -0.64, "hydrogen_bonds_accepted": 1, "angle_from_the_leaving_atom": 88}, {"atoms": "Si2–F6", "group": "F", "length_ang": 1.738, "bond_order": 0.46, "charge": -0.68, "hydrogen_bonds_accepted": 0, "angle_from_the_leaving_atom": 174}, {"atoms": "Si2–H12", "group": "H", "length_ang": 1.519, "bond_order": 0.8, "charge": -0.29, "angle_from_the_leaving_atom": 92}, {"atoms": "Si2–H13", "group": "H", "length_ang": 1.529, "bond_order": 0.75, "charge": -0.31, "angle_from_the_leaving_atom": 90}], "other_changing_bonds": [{"atoms": "N3–H23", "length_ang": 1.284, "bond_order": 0.45}, {"atoms": "O9–H23", "length_ang": 1.239, "bond_order": 0.41}]}, {"point": "intermediate 3", "what": "an adduct", "molecules": "Si₂H₁₀N₂F₂ + OH⁻ + 2 H₂O", "free_energy_at_25_C_kJ_per_mol": {"ωB97M-V": 4.2, "PBE0-D3(BJ)": 4.5, "r²SCAN-D4": -7.5, "LC-ωPBE-D3(BJ)": 6.2, "CCSD(T)": 10.8, "ωB97M-V in C-PCM": 7.7}, "energy_without_thermal_terms_by_ωB97M-V_kJ_per_mol": -82.8, "centre": "Si2", "centre's_charge": 1.4, "centre's_neighbours": [{"atoms": "Si2–N3", "group": "NH₂(Si), which leaves", "length_ang": 2.051, "bond_order": 0.4, "charge": -0.96, "hydrogen_bonds_accepted": 0}, {"atoms": "Si2–N1", "group": "NH₃", "length_ang": 2.007, "bond_order": 0.43, "charge": -0.77, "hydrogen_bonds_accepted": 0, "angle_from_the_leaving_atom": 88}, {"atoms": "Si2–F5", "group": "F", "length_ang": 1.721, "bond_order": 0.47, "charge": -0.67, "hydrogen_bonds_accepted": 0, "angle_from_the_leaving_atom": 177}, {"atoms": "Si2–F6", "group": "F", "length_ang": 1.724, "bond_order": 0.47, "charge": -0.67, "hydrogen_bonds_accepted": 0, "angle_from_the_leaving_atom": 89}, {"atoms": "Si2–H12", "group": "H", "length_ang": 1.506, "bond_order": 0.75, "charge": -0.29, "angle_from_the_leaving_atom": 88}, {"atoms": "Si2–H13", "group": "H", "length_ang": 1.506, "bond_order": 0.75, "charge": -0.29, "angle_from_the_leaving_atom": 87}]}, {"point": "held point 1", "what": "No lower saddle was found for this part, in which Si2–N3 breaks. In its place this is the structure relaxed with Si2–N3 held apart, from which DFT falls to the bonded side when it's let go.", "force_left_on_that_bond_eV_per_ang": 0.04, "free_energy_at_25_C_kJ_per_mol": {"ωB97M-V": 6.9, "PBE0-D3(BJ)": 11.0, "r²SCAN-D4": -2.3, "LC-ωPBE-D3(BJ)": 13.7, "CCSD(T)": 12.0, "ωB97M-V in C-PCM": 10.4}, "energy_without_thermal_terms_by_ωB97M-V_kJ_per_mol": -63.3, "centre": "Si2", "centre's_charge": 1.44, "centre's_neighbours": [{"atoms": "Si2–N3", "group": "NH₂(Si), which leaves", "length_ang": 3.419, "bond_order": 0, "charge": -1.03, "hydrogen_bonds_accepted": 0}, {"atoms": "Si2–N1", "group": "NH₃", "length_ang": 1.986, "bond_order": 0.44, "charge": -0.79, "hydrogen_bonds_accepted": 0, "angle_from_the_leaving_atom": 87}, {"atoms": "Si2–F5", "group": "F", "length_ang": 1.655, "bond_order": 0.57, "charge": -0.61, "hydrogen_bonds_accepted": 0, "angle_from_the_leaving_atom": 174}, {"atoms": "Si2–F6", "group": "F", "length_ang": 1.714, "bond_order": 0.49, "charge": -0.66, "hydrogen_bonds_accepted": 0, "angle_from_the_leaving_atom": 94}, {"atoms": "Si2–H12", "group": "H", "length_ang": 1.476, "bond_order": 0.85, "charge": -0.23, "angle_from_the_leaving_atom": 65}, {"atoms": "Si2–H13", "group": "H", "length_ang": 1.478, "bond_order": 0.85, "charge": -0.24, "angle_from_the_leaving_atom": 65}], "other_imaginary_modes_counted_as_real_per_cm": ["8i"]}, {"point": "the products' complex", "molecules": "SiH₆NOF + SiH₅N + F⁻ + 2 H₂O", "free_energy_at_25_C_kJ_per_mol": {"ωB97M-V": -35.6, "PBE0-D3(BJ)": -34.3, "r²SCAN-D4": -45.1, "LC-ωPBE-D3(BJ)": -31.3, "CCSD(T)": -28.8, "ωB97M-V in C-PCM": -32.1}, "energy_without_thermal_terms_by_ωB97M-V_kJ_per_mol": -124.6, "centre": "Si2", "centre's_charge": 1.38, "centre's_neighbours": [{"atoms": "Si2–N3", "group": "NH₂(Si), which leaves", "length_ang": 5.044, "bond_order": 0, "charge": -1.01, "hydrogen_bonds_accepted": 1}, {"atoms": "Si2–N1", "group": "NH₃", "length_ang": 2.05, "bond_order": 0.4, "charge": -0.79, "hydrogen_bonds_accepted": 0}, {"atoms": "Si2–F5", "group": "F", "length_ang": 1.722, "bond_order": 0.47, "charge": -0.67, "hydrogen_bonds_accepted": 0}, {"atoms": "Si2–O9", "group": "OH", "length_ang": 1.662, "bond_order": 0.74, "charge": -0.95, "hydrogen_bonds_accepted": 0}, {"atoms": "Si2–H12", "group": "H", "length_ang": 1.486, "bond_order": 0.84, "charge": -0.25}, {"atoms": "Si2–H13", "group": "H", "length_ang": 1.486, "bond_order": 0.85, "charge": -0.24}]}], "barrier": {"at_25_C_kJ_per_mol": {"ωB97M-V": 46.0, "PBE0-D3(BJ)": 47.4, "r²SCAN-D4": 43.4, "LC-ωPBE-D3(BJ)": 46.9, "CCSD(T)": 55.5, "ωB97M-V in C-PCM": 55.4}, "range_over_the_methods_kJ_per_mol": 12.1, "that_range_as_percent_of_ωB97M-V's_barrier": 26, "by_ωB97M-V_it_runs": "from the separate reactants to saddle 1", "its_parts_by_ωB97M-V_kJ_per_mol": {"energy_in_a_vacuum": -26.8, "the_continuum": -9.7, "zero_point_energy": 22.2, "thermal_enthalpy": -6.7, "minus_T_times_entropy": 67.0}, "the_same_rise_by_the_structures'_B3LYP-D4_kJ_per_mol": 46.7}, "rates": [{"celsius": 25, "barrier_by_ωB97M-V_kJ_per_mol": 46.0, "log10_of_the_rate_per_second_with_1_mol_per_L_of_etchant": {"ωB97M-V": 4.7, "PBE0-D3(BJ)": 4.5, "r²SCAN-D4": 5.2, "LC-ωPBE-D3(BJ)": 4.6, "CCSD(T)": 3.1, "ωB97M-V in C-PCM": 3.1}, "log10_of_the_dilute_rate_constant_from_the_separate_reactants_by_ωB97M-V_L_per_mol_s": 4.7}, {"celsius": 80, "barrier_by_ωB97M-V_kJ_per_mol": 57.8, "log10_of_the_rate_per_second_with_1_mol_per_L_of_etchant": {"ωB97M-V": 4.3, "PBE0-D3(BJ)": 4.4, "r²SCAN-D4": 5.6, "LC-ωPBE-D3(BJ)": 4.2, "CCSD(T)": 2.9, "ωB97M-V in C-PCM": 2.9}}], "net_reaction": {"about": "That bond's reaction with the neutral reagent, between separate molecules in the continuum with no explicit water, each at 1 mol/L but for water, which is pure. Against eight measured equilibria, ωB97M-V's net reactions are 28 kJ/mol (109%) too favourable for the four in which HF replaces a borate's OH, and 6 (47%) off on average for the rest. Against the NBS tables (Wagman et al., J. Phys. Chem. Ref. Data 11, Suppl. 2, 1982), ωB97M-V in SMD hydrates a lone HF 14 kJ/mol (43%) too weakly, and a water 4 kJ/mol (16%) too strongly, which by itself makes the side with HF too high.", "smiles": "F + N[SiH2]N[SiH3] >> N[SiH2]F + N[SiH3]", "free_energy_at_25_C_kJ_per_mol": {"ωB97M-V": -79.4, "PBE0-D3(BJ)": -74.0, "r²SCAN-D4": -81.6, "LC-ωPBE-D3(BJ)": -75.0, "CCSD(T)": -76.8, "ωB97M-V in C-PCM": -80.1}, "energy_without_thermal_terms_by_ωB97M-V_kJ_per_mol": -75.1}, "other_saddles_or_held_points": {"about": "These are the structures' own B3LYP-D4 energies, with no thermal terms, above the reactants' complex. None is on the paths above.", "list": [{"between": ["the products' complex", "an adduct"], "is_a_saddle": true, "energy_kJ_per_mol": 5.6, "changing_bonds_ang": ["Si–N 2.99"]}, {"between": ["an adduct", "an adduct"], "is_a_saddle": true, "energy_kJ_per_mol": 29.5, "changing_bonds_ang": ["N–H 1.18", "O–H 1.36"]}, {"between": ["the reactants' complex", "an adduct"], "is_a_saddle": true, "energy_kJ_per_mol": 37.0, "changing_bonds_ang": ["Si–F 2.27"]}, {"between": ["intermediate 1", "an adduct"], "is_a_saddle": true, "energy_kJ_per_mol": 38.3, "changing_bonds_ang": ["N–H 1.39", "F–H 1.11", "O–H 1.24", "O–H 1.14"]}]}, "starts_in_the_search": 10010, "series": ["Si–NHSiH₃, with NH₂ or H on the centre, in which what changes is the number of H groups on the centre", "SiH₂(NH₂)–NHSiH₃ with each etchant"], "structures_ang": {"the separate cluster": ["N -1.496 0.924 0.616", "Si -0.442 -0.297 1.202", "N 0.944 -0.371 0.175", "Si 0.992 -0.243 -1.549", "H -1.202 1.899 0.581", "H -2.500 0.853 0.778", "H 0.100 -0.113 2.577", "H -1.268 -1.534 1.195", "H 1.845 -0.466 0.645", "H 2.218 -0.917 -2.048", "H -0.207 -0.897 -2.131", "H 1.016 1.162 -2.040"], "the reactants' complex": ["N -1.599 0.867 -0.198", "Si -1.535 -0.931 0.058", "N 0.007 -1.352 0.635", "Si 1.379 -1.992 -0.207", "F -0.587 1.999 1.960", "F 0.293 1.530 -1.888", "O 1.548 2.286 0.349", "O 0.271 -0.231 -3.784", "O 0.222 -0.042 3.317", "H 1.149 2.014 -0.514", "H -2.529 1.213 -0.464", "H -1.796 -1.545 -1.257", "H -2.606 -1.195 1.039", "H 0.186 -1.050 1.608", "H 0.930 -2.384 -1.565", "H 1.921 -3.182 0.498", "H 2.478 -1.001 -0.325", "H -0.899 1.167 -0.948", "H -1.295 1.373 0.690", "H 0.798 2.214 0.987", "H 0.295 -1.096 -3.349", "H 0.294 0.431 -3.036", "H 1.145 0.121 3.562", "H -0.069 0.786 2.835"], "saddle 1": ["N -1.586 0.494 0.016", "Si -1.003 -1.188 0.478", "N 0.665 -1.473 0.266", "Si 1.509 -2.370 -0.948", "F 0.011 0.231 2.228", "F 0.203 1.872 -1.293", "O 1.621 1.918 0.958", "O -1.905 1.850 2.684", "O 0.699 0.388 -3.357", "H 1.161 1.948 0.084", "H -2.421 0.448 -0.580", "H -1.638 -1.975 -0.612", "H -1.669 -1.567 1.733", "H 1.239 -1.024 0.982", "H 0.520 -2.902 -1.914", "H 2.268 -3.503 -0.355", "H 2.491 -1.517 -1.670", "H -0.850 1.052 -0.533", "H -1.831 1.069 0.841", "H 1.062 1.292 1.482", "H -1.551 2.751 2.645", "H -1.103 1.251 2.629", "H 0.539 0.962 -2.556", "H 1.571 -0.006 -3.208"], "intermediate 1": ["N 0.455 0.961 1.326", "Si -0.591 -0.718 1.766", "N 0.012 -1.474 0.313", "Si -0.128 -3.153 -0.085", "F 0.083 1.914 -1.328", "F -1.505 -2.136 2.182", "O 1.967 0.112 -1.600", "O 0.353 4.437 -0.760", "O -1.748 0.049 -1.664", "H -0.334 4.634 -0.107", "H 1.469 0.811 1.362", "H 0.178 -0.766 3.038", "H -1.809 0.132 1.724", "H 0.247 1.362 0.392", "H -1.524 -3.559 -0.385", "H 0.391 -4.071 0.964", "H 0.683 -3.369 -1.314", "H 0.230 3.473 -0.976", "H 1.796 -0.367 -2.424", "H 1.268 0.818 -1.565", "H 0.249 1.686 2.019", "H 0.726 -0.979 -0.229", "H -1.352 -0.606 -1.058", "H -1.116 0.808 -1.592"], "saddle 2": ["N 1.976 -0.261 -1.173", "Si 0.341 0.637 -0.381", "N 1.201 1.979 0.372", "Si 1.937 1.980 1.920", "F -0.548 -1.345 -1.487", "F -1.320 1.005 0.089", "O -1.273 -2.966 0.358", "O -2.576 -0.870 1.686", "O -2.839 -0.267 -2.071", "H 2.470 0.324 -1.854", "H 2.660 -0.561 -0.473", "H 0.413 -0.400 0.681", "H 0.052 1.115 -1.755", "H 1.315 2.826 -0.184", "H 2.525 3.320 2.182", "H 0.972 1.671 3.012", "H 3.029 0.971 2.052", "H -2.175 -1.674 1.283", "H -1.869 -3.607 -0.055", "H -0.977 -2.361 -0.389", "H 1.638 -1.096 -1.661", "H -2.172 -0.143 1.171", "H -2.813 0.448 -1.416", "H -1.969 -0.725 -1.906"], "intermediate 2": ["N -3.129 -0.869 0.195", "Si -1.344 0.083 0.690", "N 0.252 0.914 1.111", "Si 0.867 2.159 0.090", "F -0.553 -1.321 -0.119", "F -2.374 1.318 1.393", "O 2.265 -0.979 1.264", "O 0.522 -1.083 -2.527", "O 3.095 -1.331 -1.379", "H -2.953 -1.798 -0.195", "H -3.733 -0.991 1.012", "H -1.393 -0.723 1.968", "H -1.443 0.741 -0.674", "H 0.286 1.168 2.102", "H 2.105 2.737 0.688", "H 1.222 1.608 -1.243", "H -0.058 3.306 -0.155", "H 0.075 -1.137 -1.647", "H 2.937 -0.546 1.810", "H 1.516 -0.306 1.197", "H -3.666 -0.345 -0.501", "H 0.418 -0.157 -2.793", "H 2.239 -1.243 -1.854", "H 2.848 -1.206 -0.434"], "saddle 3": ["N 0.647 1.214 1.102", "Si 1.045 -0.748 1.335", "N 0.016 -1.142 -0.255", "Si -1.536 -1.873 0.101", "F 2.428 -0.427 0.303", "F 1.977 -0.230 2.707", "O 2.315 1.259 -1.882", "O -2.470 2.085 -0.579", "O -0.380 0.850 -1.750", "H -2.821 1.426 0.037", "H 0.244 1.464 0.195", "H 1.460 -2.199 1.503", "H -0.231 -0.836 2.173", "H -0.010 1.531 1.819", "H -1.442 -2.983 1.082", "H -2.111 -2.425 -1.156", "H -2.456 -0.832 0.615", "H -1.707 1.622 -1.027", "H 2.519 0.675 -1.124", "H 1.327 1.189 -1.932", "H 1.497 1.773 1.211", "H 0.581 -1.762 -0.843", "H -0.194 -0.143 -1.034", "H -0.697 0.510 -2.600"], "intermediate 3": ["N -0.161 1.254 0.977", "Si 0.578 -0.425 1.791", "N 0.974 -1.069 -0.115", "Si 2.617 -0.708 -0.684", "F 0.202 0.197 3.352", "F 1.220 -1.904 2.401", "O -0.848 0.398 -1.671", "O -2.564 2.380 -1.554", "O -2.527 -1.297 -0.553", "H -1.909 1.608 -1.622", "H -1.037 1.512 1.439", "H 1.937 0.225 1.788", "H -0.791 -1.029 1.621", "H 0.473 2.050 1.080", "H 2.762 0.762 -0.734", "H 2.805 -1.269 -2.045", "H 3.601 -1.314 0.237", "H -3.431 1.960 -1.458", "H -0.573 0.281 -2.591", "H -2.097 -1.383 0.315", "H -0.372 1.147 -0.033", "H 0.272 -0.625 -0.765", "H 0.779 -2.075 -0.125", "H -1.909 -0.674 -1.050"], "held point 1": ["N 1.189 1.677 0.961", "Si 0.983 0.189 2.260", "N -0.843 -1.395 -0.158", "Si 0.181 -2.656 -0.704", "F 1.891 1.075 3.322", "F 0.807 -1.088 3.390", "O -0.333 -0.248 -3.461", "O -2.346 1.754 0.191", "O -0.289 1.367 -1.400", "H -2.038 1.406 1.041", "H 0.840 2.565 1.337", "H 1.767 -0.655 1.338", "H -0.464 0.490 2.289", "H 2.170 1.836 0.709", "H 1.497 -2.070 -1.055", "H -0.299 -3.415 -1.898", "H 0.351 -3.653 0.386", "H -1.560 1.608 -0.436", "H -0.333 0.368 -2.652", "H -1.099 -0.825 -3.332", "H 0.661 1.509 0.060", "H -0.814 -0.480 -0.609", "H -1.758 -1.587 0.243", "H -0.161 2.229 -1.821"], "the products' complex": ["N 1.789 -1.947 -0.525", "Si 2.264 0.033 -0.762", "N -2.524 1.238 0.271", "Si -1.379 2.548 0.345", "F 2.795 1.664 -0.915", "F -0.631 -2.479 0.762", "O -1.437 -0.975 -1.179", "O -0.301 -0.631 2.538", "O 0.910 0.290 -1.692", "H 1.736 -2.433 -1.426", "H 0.900 -2.147 -0.020", "H 2.175 0.126 0.719", "H 3.494 -0.472 -1.424", "H -2.717 0.768 1.158", "H -0.127 2.032 0.943", "H -1.832 3.714 1.155", "H -1.138 3.019 -1.040", "H -3.419 1.453 -0.175", "H -1.187 -1.595 -0.436", "H -1.850 -0.203 -0.716", "H -0.431 -1.349 1.853", "H 0.278 0.014 2.104", "H 2.536 -2.409 0.002", "H 0.097 -0.259 -1.541"]}, "run_times": ["search by a learned potential (OrbMol-v2) plus a model of solvation (24 atoms): 631 s on 32 vCPUs (AMD EPYC).", "convergence of saddles, with the descents to their ends, by B3LYP-D4 in C-PCM water, in PySCF, 9 runs (24 atoms): 213 to 568 s each on 8 vCPUs (AMD EPYC, Intel Xeon).", "relaxation of the lowest candidates by B3LYP-D4 in C-PCM water, in PySCF, 5 runs (24 atoms): 247 to 526 s each on 8 vCPUs (AMD EPYC).", "vibrations by B3LYP-D4 in C-PCM water, in PySCF, 9 runs (24 atoms): 420 to 752 s each on 16 vCPUs (AMD EPYC, Intel Xeon).", "def2-TZVPD single points in PySCF, in four functionals in SMD water, and in ωB97M-V also in C-PCM and a vacuum, 16 runs (2 to 24 atoms): 11 to 582 s each on 4 vCPUs (AMD EPYC, Intel Xeon).", "search by a learned potential (OrbMol-v2) plus a model of solvation, 2 runs (12 atoms): 89 to 333 s each on 16 vCPUs (AMD EPYC).", "relaxation of the lowest candidates by B3LYP-D4 in C-PCM water, in PySCF, 5 runs (2 to 12 atoms): 12 to 159 s each on 4 vCPUs (AMD EPYC).", "vibrations by B3LYP-D4 in C-PCM water, in PySCF, 5 runs (2 to 12 atoms): 7 to 194 s each on 4 vCPUs (AMD EPYC, Intel Xeon).", "search by a learned potential (OrbMol-v2) plus a model of solvation, 3 runs (2 to 7 atoms): 11 to 27 s each on 4 vCPUs (AMD EPYC)."]}